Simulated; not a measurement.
{"formula": "K2B4O5(OH)4·H2O", "space_group": "P-1", "property": "elastic stiffness", "method": {"name": "r²SCAN, from the stresses under strains of about 1% with the atoms relaxed, at 0 K", "program": "dft", "known_error": "In our tests of r²SCAN on semiconductors and insulators without moments, the bulk modulus was typically 6% from the measured one (167 crystals), and the shear modulus 4%, mostly too high (57)."}, "notes": ["The constants are the independent ones, in Voigt's notation, with x along a and y in the plane of a and b.", "The first three moduli are a polycrystal's, as Hill's means of Reuss's and Voigt's bounds, and they give the sound speeds and the Debye temperature. The hydrostatic bulk modulus is a single crystal's, in the limit of zero pressure. The minimum conductivity is Cahill's estimate of what vibrations alone would carry in the same solid fully disordered, at high temperature, and isn't the crystal's.", "An elastically stable crystal can still have unstable vibrations.", "The remaining notes are on the crystal's structure and ground state.", "The gap in r²SCAN is typically 20 to 30% too narrow, by our tests."], "values": {"bulk_modulus_GPa": 33.7, "shear_modulus_GPa": 14.3, "young_modulus_GPa": 37.5, "poisson_ratio": 0.31, "elastically_stable": true, "elastic_constants_GPa": {"C11": 59.9, "C12": 22.9, "C13": 24.8, "C22": 56.0, "C23": 19.5, "C33": 56.3, "C44": 15.2, "C55": 12.1, "C66": 13.6, "C14": -1.6, "C15": -4.3, "C16": 1.0, "C24": 2.2, "C25": -2.3, "C26": 3.3, "C34": 0.5, "C35": -1.0, "C36": -0.9, "C45": 1.8, "C46": -4.8, "C56": -3.0}, "density_g_per_cm3": 2.14, "hydrostatic_bulk_modulus_GPa": 33.3, "bulk_modulus_bounds_GPa": [33.3, 34.1], "shear_modulus_bounds_GPa": [13.3, 15.2], "universal_anisotropy_index": 0.71, "bulk_over_shear_modulus": 2.36, "young_moduli_along_x_y_z_GPa": [43.6, 43.3, 43.6], "linear_compressibilities_along_x_y_z_per_TPa": [8.56, 11.3, 10.2], "longitudinal_sound_speed_km_per_s": 4.97, "transverse_sound_speed_km_per_s": 2.58, "mean_sound_speed_km_per_s": 2.89, "debye_temperature_K": 397, "minimum_lattice_thermal_conductivity_W_per_m_K": 1.2}, "structure": {"cell": {"a": 7.136, "b": 7.817, "c": 8.952, "alpha": 68.41, "beta": 87.21, "gamma": 74.48}, "sites": [["K", "2i", 0.0923, 0.1206, 0.2012], ["K", "2i", 0.2058, 0.5947, 0.1979], ["H", "2i", 0.0989, 0.7661, 0.505], ["H", "2i", 0.3502, 0.6601, 0.8337], ["H", "2i", 0.3676, 0.9196, 0.0624], ["H", "2i", 0.3662, 0.6426, 0.5208], ["H", "2i", 0.4415, 0.2219, 0.3579], ["H", "2i", 0.4933, 0.1082, 0.2395], ["B", "2i", 0.1528, 0.2332, 0.5693], ["B", "2i", 0.2616, 0.1152, 0.8528], ["B", "2i", 0.2917, 0.4335, 0.8254], ["B", "2i", 0.4625, 0.2655, 0.6496], ["O", "2i", 0.0202, 0.2624, 0.4482], ["O", "2i", 0.1171, 0.1437, 0.7257], ["O", "2i", 0.2047, 0.2902, 0.8969], ["O", "2i", 0.2561, 0.9469, 0.9896], ["O", "2i", 0.2586, 0.582, 0.8804], ["O", "2i", 0.3137, 0.2974, 0.5229], ["O", "2i", 0.3475, 0.7518, 0.4183], ["O", "2i", 0.4123, 0.4344, 0.7007], ["O", "2i", 0.4577, 0.0978, 0.7891], ["O", "2i", 0.4556, 0.2373, 0.2453]], "relaxed_in": "r²SCAN", "starting_structure": "a measured one from the Crystallography Open Database"}, "ground_state": {"method": "r²SCAN", "program": "dft", "energy_above_hull_meV_per_atom": 0, "magnetic_order": "none"}, "run_times": {"this_property": ["r²SCAN relaxation in a fixed cell for the elastic constants, 13 runs (44 atoms, 48 k-points): from 22 s (4 steps) to 41 s (8 steps) on 16 vCPUs (AMD EPYC), summing to 7.2 min."]}}